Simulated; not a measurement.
{"formula": "AgHg2BS4", "space_group": "Pmn2_1", "property": "point defect", "of": {"defect": "N on S's site", "site": ["S", "2a", 0, 0.0816, 0.6084]}, "method": {"name": "HSE06 supercell at one k-point, with the atoms held where r²SCAN left them after a search in PBEsol, and corrected for its size", "program": "VASP 6.6.1, with our DFT code for the band gap and the permittivities, and pydefect 0.10.1 for the correction"}, "notes": ["Only the nearest neighbours are listed, so longer bonds may be left out.", "The remaining notes are on the crystal's structure and ground state.", "r²SCAN puts Cu's and Ag's filled d levels too high, so such a compound's gap is typically 0.6 to 1.1 eV too narrow, and can close."], "caution": "Some of these results are doubtful; see the notes after them.", "values": {"host_band_gap_eV": 1.64, "stable_charges": null, "transition_levels": [{"charges": "+2/+1", "above_valence_band_eV": null, "below_conduction_band_eV": null}, {"charges": "+1/-1", "above_valence_band_eV": null, "below_conduction_band_eV": null}]}, "structure": {"cell": {"a": 7.796, "b": 6.621, "c": 6.456}, "sites": [["Ag", "2a", 0, 0.148, 0], ["Hg", "4b", 0.2432, 0.2992, 0.4694], ["B", "2a", 0, 0.8108, 0.4944], ["S", "2a", 0, 0.0816, 0.6084], ["S", "2a", 0, 0.8099, 0.1947], ["S", "4b", 0.2088, 0.6784, 0.5848]], "relaxed_in": "r²SCAN", "starting_structure": "a calculated one from the Alexandria database"}, "ground_state": {"method": "r²SCAN", "program": "our DFT code", "energy_above_hull_meV_per_atom": 29, "magnetic_order": "none"}, "notes_on_the_results": {"notes": ["Charges from +3 to −1 were calculated, in a supercell of 64 atoms whose images lie 12.1 Å apart. There, at one mean-value k-point, away from Γ, VASP relaxed 18 defect structures with PBEsol, and then, with r²SCAN, the best at each charge that the defect held. A relaxation stops, often at its first step in the second functional, once it is predicted to gain under 4 meV more in the first or 8 meV in the second, and that gain is counted. One that runs out of steps may have up to 50 meV left. The size correction (after Kumagai and Oba) uses a static permittivity of 14 to 23 by axis. Of three sites it is on the one that is lowest at a charge of −1, by 0.04 and 0.19 eV in PBEsol. Its other charges were started only there, and on another site its levels may differ.", "VASP then ran HSE06 on four of the defect's structures and on the perfect cell, with the atoms held. Those are the states that were stable in r²SCAN or might become so, and the hybrid hasn't tested any other charge. The valence-band top is the perfect cell's highest level, moved by r²SCAN's step from its k-point to the true top, and the gap of 1.6 eV is HSE06's by our DFT code. These values leave out spin–orbit coupling, which narrows the ground state's gap by 0.02 eV.", "As the Fermi level rises through the gap, the defect's charge seems to go from +2 to +1, then −1. (+2/+1) isn't settled, and came out 0.65 eV above the valence-band top and 0.99 eV below the conduction-band bottom. (+1/−1) isn't settled: at a charge of 0, the search for a trapped hole found only one that has at most a quarter of its orbital on any one atom, and whose depth this method can't give. Whatever that state's energy, the charges +1 and −1 cross 0.75 eV above the valence-band top and 0.89 eV below the conduction-band bottom, so the acceptor level is at least that deep. The charge of +1 may not be stable at all, since the state at a charge of 0 may lie lower.", "Counting from the valence-band top, the study from r²SCAN's energies, in the same gap, has (+3/+2) at 0.18 eV; (+2/−1) unsettled at 0.67 eV. Not all of that study's levels are settled.", "At a charge of −1, it has 1 B at 1.46 Å, 2 Hg at 2.20 Å and 1 Ag at 2.28 Å, where S had 1 B at 1.94 Å, 2 Hg at 2.54 Å and 1 Ag at 2.57 Å. At a charge of +1, it has 1 B at 1.47 Å, 1 S at 1.78 Å, 1 Hg at 2.27 Å and 1 Ag at 2.36 Å, where S had 1 B at 1.94 Å, 2 Hg at 2.54 Å and 1 Ag at 2.57 Å (of which 1 Hg is now 3.96 Å away), and lies 0.8 Å off the site. At a charge of +2, with one unpaired electron and 72% of the atoms' spin on one N and one S, it has 1 B at 1.44 Å, 1 S at 1.65 Å and 1 Ag at 2.22 Å, where S had 1 B at 1.94 Å, 2 Hg at 2.54 Å and 1 Ag at 2.57 Å (of which 2 Hg are now 3.97 to 4.81 Å away), and lies 1.7 Å off the site, and one Ag atom has moved 1.2 Å towards the defect's site.", "At a charge of +3, HSE06 leaves a force of 1.0 eV/Å, net of any in the perfect cell, on an atom of a localised state that misses being stable by 0.14 eV, so that state might gain up to some tenths of an eV by relaxing."], "on_the_method": {"known_error": "Only two deep acceptors' levels were checked, which were 0.06 and 0.13 eV deeper than measured."}}, "run_times": {"this_property": ["Our DFT code, r²SCAN single point (16 atoms, 36 k-points): 16 s on 4 vCPUs (Intel Xeon 6975P-C).", "Our DFT code, HSE06 single point with band energies (16 atoms, 54 k-points, bands at 2 k-points): 3.2 min on 16 vCPUs (AMD EPYC).", "Our DFT code, r²SCAN single point with band energies (16 atoms, 64 k-points, bands at 4 k-points): 21 s on 4 vCPUs (AMD EPYC).", "Our DFT code, r²SCAN DFPT Γ-point phonons, permittivity and Born charges with their ground state (16 atoms, 72 k-points, 294-point k-mesh for the density and further k-points of its own for the field's response): 2.9 min on 16 vCPUs (AMD EPYC).", "Our DFT code, r²SCAN DFPT Γ-point phonons with their ground state (16 atoms, 256 k-points): 3.3 min on 16 vCPUs (AMD EPYC).", "pydefect, finite-size charge corrections, 26 runs: 2 to 4 s each on 4 vCPUs, summing to 73 s.", "Its runs, timed or not, include those on the perfect crystal, and the semilocal search for the defect's structures."]}}